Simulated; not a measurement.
{"formula": "Mg4Ag15Ga", "space_group": "P4/mmm", "property": "relaxed structure and formation energy", "method": {"name": "r²SCAN", "program": "dft", "known_error": "On alloys and other crystals with few anions or none in our tests, it missed measured formation enthalpies by 0.05 eV per atom and volumes by 1.5% on average. Its competing phases and elements may have used any of our builds. Put on one zero, their energies agreed within 0.13 meV per atom in nine of ten, but about one magnetic run in fifty ended in another state."}, "notes": ["A learned potential took the relaxation's first steps, and DFT finished it. No distortion of lower symmetry was looked for, except any that an order of spins or orbitals brings, so the crystal may be unstable against one.", "The hull is built from a list of measured and predicted phases of these elements, in the same method. Most of those were relaxed by a learned potential and then loosely by DFT, which in a few left the potential's cell as it was.", "In our tests the cohesive energies of 22 transition metals missed by 0.4 eV per atom on average, and a compound carries its elements' errors in proportion.", "The states at the Fermi level are averaged over about 0.1 eV.", "A label such as Mg1 counts that element's sites, in the structure's order.", "The formation energy is relative to hcp Mg, fcc Ag and α-Ga.", "Our list of phases has no other structure of this formula, so none was compared."], "values": {"formation_energy_eV_per_atom": -0.097, "energy_above_hull_meV_per_atom": 10, "cohesive_energy_eV_per_atom": 2.73, "band_gap_eV": 0.0, "states_at_fermi_level_per_eV_per_atom": 0.29, "unenhanced_sommerfeld_coefficient_mJ_per_K2_per_mol_of_atoms": 0.67, "density_g_per_cm3": 8.54, "volume_Å3_per_atom": 17.36, "magnetic_order": "none", "dimensions_of_bonding": 3, "is_polar": false, "nearest_neighbours_Å": {"Ag–Ag": 2.88, "Ag–Ga": 2.88, "Mg–Ag": 2.91}, "neighbours": {"Mg1 and Mg2": "12 Ag at 2.91 to 2.92 Å [cuboctahedron]", "Ag1": "8 Ag at 2.88 Å and 4 Ga at 2.91 Å [cuboctahedron]", "Ag2, Ag3, Ag4 and Ag6": "8 Ag at 2.91 to 2.92 Å and 4 Mg at 2.91 to 2.92 Å [cuboctahedron]", "Ag5": "8 Ag (2 at 2.88 and 6 at 2.91 Å), 2 Ga at 2.88 Å and 2 Mg at 2.92 Å [cuboctahedron]", "Ga": "12 Ag (8 at 2.88 and 4 at 2.91 Å) [cuboctahedron]"}, "lowest_mixture_of_other_formulas": [{"formula": "MgAg3", "space_group": "Cmcm", "share_of_atoms": 0.791, "formation_energy_eV_per_atom": -0.13, "structure_is_by_analogy": true}, {"formula": "Ag7Ga2", "space_group": "P-62m", "share_of_atoms": 0.201, "formation_energy_eV_per_atom": -0.014, "structure_is_by_analogy": true}, {"formula": "Mg2Ga5", "space_group": "I4/mmm", "share_of_atoms": 0.007, "formation_energy_eV_per_atom": -0.137, "structure_is_from": "the Materials Project"}], "energy_above_that_mixture_meV_per_atom": 10}, "structure": {"cell": {"a": 4.108, "c": 20.568}, "sites": [["Mg", "2g", 0, 0, 0.1985], ["Mg", "2g", 0, 0, 0.3994], ["Ag", "1c", 0.5, 0.5, 0], ["Ag", "2e", 0, 0.5, 0.5], ["Ag", "2h", 0.5, 0.5, 0.1981], ["Ag", "2h", 0.5, 0.5, 0.3994], ["Ag", "4i", 0, 0.5, 0.0979], ["Ag", "4i", 0, 0.5, 0.2989], ["Ga", "1a", 0, 0, 0]], "relaxed_in": "r²SCAN", "before_relaxation": {"source": "a calculated one from the Alexandria database", "space_group": "P4/mmm", "cell": {"a": 4.12, "c": 21.039}, "sites": [["Mg", "2g", 0, 0, 0.1977], ["Mg", "2g", 0, 0, 0.3996], ["Ag", "1c", 0.5, 0.5, 0], ["Ag", "2e", 0, 0.5, 0.5], ["Ag", "2h", 0.5, 0.5, 0.1978], ["Ag", "2h", 0.5, 0.5, 0.3993], ["Ag", "4i", 0, 0.5, 0.0979], ["Ag", "4i", 0, 0.5, 0.2985], ["Ga", "1a", 0, 0, 0]]}}, "notes_on_the_results": {"notes": ["The relaxed crystal is itself among the listed phases, one from Alexandria.", "No lower state came from starting with parallel spins."]}, "run_times": {"relaxation_and_ground_state": ["The learned potential PET-MAD, first guess at the structure, which DFT may not use (20 atoms): 9 s on 4 vCPUs (AMD EPYC).", "r²SCAN single point, 4 runs (20 atoms): from 24 s (98 k-points, light settings) to 45 s (98 k-points, spin-polarised, light settings) on 4 vCPUs, summing to 2.1 min.", "r²SCAN single point (20 atoms, 676 k-points): 21 s on 16 vCPUs (Intel Xeon).", "r²SCAN relaxation, 2 runs (20 atoms): 21 s (676 k-points, 4 steps) and 22 s (128 k-points, 7 steps) on 16 vCPUs.", "r²SCAN single point with band energies (20 atoms, 128 k-points, bands at 77 k-points): 29 s on 16 vCPUs (Intel Xeon).", "Together these used 34 vCPU-minutes."]}}